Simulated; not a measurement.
{"formula": "BiGaCl4", "space_group": "C2/c", "property": "Seebeck coefficient against doping and temperature", "of": {"carriers": "electrons"}, "method": {"name": "Boltzmann equation at a constant relaxation time, on r²SCAN's bands with spin–orbit coupling and without rVV10", "program": "The DFT code and BoltzTraP2 26.3.1", "known_error": "In our only tests with gaps over 1 eV in r²SCAN, on three oxides and TiCoSb, whose gaps reach 2.2 eV, it fell short of all 14 measured coefficients, typically by a third. Our checks add no k-points between the lines that a note describes, so a value can occasionally be off by several times what they show, above all where many bands cross near an edge, as in a supercell."}, "notes": ["Each mass is that of one parabolic band with as many electrons and the same conductivity or Seebeck coefficient.", "The values without an axis are for grains of all orientations side by side. In so low a symmetry the axes are the conductivity's principal ones, which are found anew at each doping and temperature.", "While one sign of carrier conducts, the coefficient depends on how the relaxation time changes with energy, and not on its length. The second set of values has scattering in proportion to the density of states, which in doped crystals missed measurements by more, nearly always falling short, and sometimes had the wrong sign.", "The highest power factor is sought among the dopings of 10¹⁷ to 10²¹ per cm³ that give the coefficient the carriers' own sign, and leave the Fermi level within 0.5 eV of the gap.", "Doping only moves the Fermi level in the static crystal's bands, which is crude at 10²¹ per cm³. Phonon drag and polarons are left out, and whether the crystal can be so doped or so heated isn't calculated.", "The remaining notes are on the crystal's structure and ground state.", "Without spin–orbit coupling, the gap in r²SCAN+rVV10 of a compound of Pb, Bi or Po can be far wider than the real one, as it is in PbTe and Bi₂Te₃.", "With spin–orbit coupling a gap in r²SCAN+rVV10 is usually too narrow, so it needn't be nearer the real one than the gap without."], "structure": {"cell": {"a": 7.603, "b": 17.119, "c": 6.53, "beta": 117.58}, "sites": [["Ga", "4e", 0, 0.191, 0.25], ["Bi", "4e", 0, 0.4284, 0.25], ["Cl", "8f", 0.2294, 0.4477, 0.7145], ["Cl", "8f", 0.2365, 0.3193, 0.228]], "relaxed_in": "r²SCAN+rVV10", "starting_structure": "a guess, made by putting other elements into a known structure and scaling its cell"}, "values": {"net_doping_per_cm3": [1e+18, 1e+19, 1e+20, 1e+21], "seebeck_coefficient_microvolt_per_K": {"300 K": [-588, -390, -197, -44], "600 K": [-660, -461, -264, -77], "900 K": [-697, -498, -300, -104]}, "seebeck_coefficient_with_scattering_by_density_of_states_microvolt_per_K": {"300 K": [-550, -352, -158, 5], "600 K": [-616, -418, -220, -29], "900 K": [-657, -458, -260, -63]}, "seebeck_coefficient_by_axis_microvolt_per_K": {"best conducting": {"300 K": [-582, -385, -192, -37], "600 K": [-652, -454, -257, -67], "900 K": [-689, -491, -293, -96]}, "second": {"300 K": [-588, -390, -197, -48], "600 K": [-662, -464, -268, -83], "900 K": [-700, -502, -304, -108]}, "third": {"300 K": [-622, -424, -228, -59], "600 K": [-688, -489, -291, -96], "900 K": [-719, -521, -322, -124]}}, "conductivity_over_relaxation_time_1e18_per_ohm_m_s": {"300 K": [0.017, 0.17, 1.6, 10], "600 K": [0.012, 0.12, 1.2, 7.8], "900 K": [0.0084, 0.083, 0.81, 5.8]}, "conductivity_over_relaxation_time_by_axis_1e18_per_ohm_m_s": {"best conducting": {"300 K": [0.028, 0.28, 2.6, 16], "600 K": [0.019, 0.19, 1.8, 12], "900 K": [0.013, 0.13, 1.2, 8.5]}, "second": {"300 K": [0.018, 0.18, 1.7, 12], "600 K": [0.013, 0.13, 1.3, 8.9], "900 K": [0.0094, 0.093, 0.91, 6.7]}, "third": {"300 K": [0.0039, 0.04, 0.41, 3.9], "600 K": [0.0037, 0.037, 0.36, 2.9], "900 K": [0.0029, 0.029, 0.28, 2.3]}}, "fermi_level_above_the_conduction_band_bottom_eV": {"300 K": [-0.12, -0.06, 0.01, 0.13], "600 K": [-0.3, -0.18, -0.05, 0.11], "900 K": [-0.5, -0.32, -0.14, 0.07]}, "conductivity_mass_in_electron_masses": {"300 K": [1.7, 1.7, 1.8, 2.7], "600 K": [2.3, 2.4, 2.4, 3.6], "900 K": [3.4, 3.4, 3.5, 4.8]}, "seebeck_mass_in_electron_masses": {"300 K": [2.1, 2.1, 2.0, 1.5], "600 K": [1.8, 1.8, 1.8, 1.3], "900 K": [1.6, 1.6, 1.6, 1.3]}, "highest_power_factor_over_relaxation_time_1e10_W_per_m_K2_s": {"300 K": 6.4, "600 K": 9.5, "900 K": 9.6}, "doping_at_that_power_factor_per_cm3": {"300 K": 2e+20, "600 K": 3e+20, "900 K": 3e+20}, "seebeck_coefficient_at_that_power_factor_microvolt_per_K": {"300 K": -164, "600 K": -184, "900 K": -195}, "gap_of_these_bands_eV": 2.2}, "ground_state": {"method": "r²SCAN+rVV10", "program": "dft", "energy_above_hull_meV_per_atom": 170, "magnetic_order": "none"}, "notes_on_the_results": {"notes": ["The bands have a gap of 2.20 eV, against a gap of 3.02 eV without spin–orbit coupling.", "Within 0.3 eV of their bottom, the conduction bands have minima at the zone-boundary point k = (0, 1, 0) (one valley). Here k is in the reciprocal axes of the conventional cell. Valleys with a barrier of under 15 meV between them count as one. Where two bands cross, the interpolation can make the crossing look like a valley.", "The sums count the calculated bands' states within 1.2 eV of the band edges, with BoltzTraP2's limit on the Fermi function's argument (fd._FD_XMAX) set to 60. For the second set, our script finds the mean squared velocity at each energy in bins of 0.005 meV, on up to eight randomly shifted k-meshes.", "BoltzTraP2 interpolated the bands from 361 k-points that symmetry leaves distinct, and misses further points near the edges by about 1 meV. The crystal's lattice planes lie up to 8.6 Å apart, so each k-point near a band edge was put on a line of 16 across the zone, at right angles to those planes. As a check, the sums were repeated with lines of half as many, and with a Fourier series that is smoother from one line to the next, each time with other random shifts. That changes the given tables of Seebeck coefficients and conductivities by 1% or less, with a coefficient's size taken as at least 86 μV/K and at most 500."]}, "run_times": {"this_property": ["r²SCAN single point, 2 runs (12 atoms): 11 s (24 k-points) and 30 s (120 k-points) on 4 vCPUs (AMD EPYC).", "r²SCAN single point with band energies (12 atoms, 24 k-points, bands at 54 k-points): 5 s on 16 vCPUs (AMD EPYC).", "r²SCAN single point with band energies (12 atoms, 24 k-points, bands at 10 k-points): 12 s on 4 vCPUs (Intel Xeon).", "r²SCAN+SOC single point with band energies, 4 runs (12 atoms, 24 k-points): from 56 s (bands at 39 k-points) to 7.7 min (bands at 129 k-points) on 16 vCPUs, summing to 15 min.", "BoltzTraP2, band interpolation and Boltzmann transport, 3 runs (12 atoms, 6 bands): from 13 s to 17 s (both of those: 361 irreducible k-points) on 4 vCPUs (Intel Xeon), summing to 44 s.", "BoltzTraP2, band interpolation and search for valleys (12 atoms, 6 bands, 109 irreducible k-points): 2 s on 4 vCPUs (AMD EPYC).", "Together these used 4.1 vCPU-hours."]}}